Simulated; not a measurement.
{"formula": "LaMg2TaN4", "space_group": "Pmn2_1", "property": "orbital make-up of the electronic states", "method": {"name": "r²SCAN, with Löwdin's projections of the states", "program": "our DFT code", "known_error": "In our tests on 61 crystals, our DFT code and VASP agreed within 0.05 eV on a centre and 1 point on a share nine times in ten, but another choice of orbitals often changes a share by 10 to 60% of itself, and typically moves a centre by 0.1 eV, or by 0.3 for an early metal's d and 0.7 for a metal's p."}, "notes": ["Our DFT code projects the states on free atoms' orbitals, made orthogonal by Löwdin's method, and our own script averages over energy, so counts and shares are approximate.", "A shell's centre is the mean energy of the middle 80% of its filled states, over all its element's atoms, and its marks are the means around their 10% and 90% points. Its count includes its share of the bonds, so a formally empty shell has one too.", "What a shell has below the lowest energy that is counted, as in the 2s bands of N, O and F, is left out, so its count can be short.", "Energies are from the valence-band top, and states are counted down to −12 eV. A shell may have gaps between its marks, so its centre is a mean and needn't be a level. Weight in a distant band can pull a mark far out, and the centre too.", "The shares of the highest filled and the lowest empty state are means over any states that are degenerate with them. Those within 0.3 eV can differ, since a flatter band nearby can outweigh that state.", "The d shell of La is wide enough to take in part of the neighbours' states, so its weight in the filled states can be too high.", "The f shell of La is empty in the free atom, so its count is mixed in from other states, and its weight in the filled states depends much on the projection.", "r²SCAN puts the empty f levels of La too low, so their share of the lowest empty states can be too high.", "These states are calculated without spin–orbit coupling, which would split Ta 5d.", "The remaining notes are on the crystal's structure and ground state.", "The gap in r²SCAN is typically 20 to 30% too narrow, by our tests."], "caution": "Some of these results are doubtful; see the notes after them.", "structure": {"cell": {"a": 7.399, "b": 5.925, "c": 5.478}, "sites": [["La", "2a", 0, 0.1785, 0], ["Mg", "4b", 0.2493, 0.3316, 0.4849], ["Ta", "2a", 0, 0.8061, 0.4801], ["N", "2a", 0, 0.1348, 0.5342], ["N", "2a", 0, 0.7853, 0.1264], ["N", "4b", 0.2159, 0.6612, 0.6066]], "relaxed_in": "r²SCAN", "starting_structure": "a calculated one from the Alexandria database"}, "values": {"filled_shells": {"La 5d": {"electrons_per_atom": 1.6, "centre_eV": -2.2, "lower_mark_eV": -3.7, "upper_mark_eV": -0.7}, "La 4f": {"electrons_per_atom": 0.2, "centre_eV": -1.4, "lower_mark_eV": -3.0, "upper_mark_eV": -0.4}, "Ta 5d": {"electrons_per_atom": 2.9, "centre_eV": -2.7, "lower_mark_eV": -3.8, "upper_mark_eV": -1.5}, "N 2p": {"electrons_per_atom": 4.4, "centre_eV": -1.8, "lower_mark_eV": -3.4, "upper_mark_eV": -0.4}}, "shares_within_0.3_eV_of_the_valence_band_top_percent": {"N 2p": 88, "La 5d": 4, "La 4f": 2, "Ta 5d": 1, "the rest": 6}, "shares_within_0.3_eV_of_the_conduction_band_bottom_percent": {"La 4f": 15, "Ta 5d": 6, "N 2p": 4, "La 5d": 4, "the rest": 71}, "shares_of_the_highest_filled_state_percent": {"N 2p": 87, "La 5d": 3, "Ta 5d": 1, "La 4f": 1, "the rest": 7}, "shares_of_the_lowest_empty_state_percent": {"La 4f": 14, "N 2p": 3, "Ta 5d": 3, "La 5d": 1, "the rest": 79}}, "ground_state": {"method": "r²SCAN", "program": "our DFT code", "energy_above_hull_meV_per_atom": 15, "magnetic_order": "none"}, "notes_on_the_results": {"notes": ["The rest of the states lies in shells that aren't named, such as most elements' outer s, or in no orbital, as between the atoms. At the conduction-band bottom it is so large that the named shells are a poor description. Most metals' empty p shells aren't projected on, so their neighbours' counts and shares take in part of that weight."]}, "run_times": {"this_property": ["Our DFT code, r²SCAN single point with density of states (16 atoms, 100 k-points, 800-point k-mesh for the density of states): 39 s on 16 vCPUs (AMD EPYC)."]}}